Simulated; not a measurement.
{"formula": "BaAg(CO3)2", "space_group": "C2/c", "property": "phonon spectrum", "method": {"name": "harmonic phonons by finite displacements in r²SCAN", "program": "The DFT code for the forces and phonopy 4.13 for the interpolation, with our own scripts for the force constants and sums", "known_error": "In our tests of r²SCAN on magnetic insulators, mostly with a U, the highest optical frequency at Γ, without any longitudinal shift, was typically 1% from the measured one and at worst 35% (17 crystals), and the entropy, which lacks the spins' part, up to 22% too low (4)."}, "notes": ["The force constants are from frozen waves at 6 distinct wavevectors, on a superlattice that is at least 12 Å across. 2 further waves were calculated apart, and the interpolation doesn't use them.", "The sums over the modes are given whether or not the crystal survives to each temperature, and leave out anharmonicity, thermal expansion and the spins' part.", "An instability between the calculated wavevectors could be missed, as could a weak one to a uniform strain.", "The Debye temperature is that of a Debye spectrum with the same mean frequency, and can lie far from the usual one, which rests on the sound waves.", "A negative frequency is an imaginary one.", "Wavevectors q are in the reciprocal axes of the conventional cell.", "The remaining notes are on the crystal's structure and ground state.", "r²SCAN can choose the wrong magnetic order, or give one to a crystal that really has none."], "caution": "Some of these results are doubtful; see the notes after them.", "values": {"has_imaginary_modes": false, "highest_frequency_cm-1": 1557, "optical_frequencies_at_gamma_cm-1": [52, 55, 65, 68, 83, 84, 104, 108, 110, 112, 115, 118, 130, 145, 155, 168, 173, 173, 191, 198, 208, 215, 215, 223, 228, 228, 234, 255, 276, 299, 303, 303, 306, 658, 660, 661, 662, 665, 668, 680, 682, 830, 830, 843, 845, 1051, 1052, 1053, 1053, 1263, 1274, 1275, 1282, 1492, 1496, 1525, 1529], "frequencies_at_zone_boundary_cm-1": {"q = (1, 0, 0)": [35, 49, 68, 68, 80, 81, 93, 97, 105, 105, 107, 107, 113, 120, 130, 135, 144, 145, 160, 170, 181, 183, 195, 208, 208, 224, 232, 233, 237, 247, 249, 256, 258, 267, 272, 273, 661, 662, 662, 663, 672, 673, 687, 687, 830, 834, 844, 845, 1055, 1057, 1060, 1060, 1254, 1259, 1290, 1321, 1478, 1504, 1504, 1557], "q = (1/2, 1/2, 0)": [41, 51, 56, 59, 70, 76, 79, 86, 94, 102, 108, 108, 114, 123, 126, 134, 154, 156, 160, 172, 184, 187, 199, 202, 209, 214, 228, 234, 237, 242, 254, 259, 268, 282, 297, 305, 662, 662, 663, 664, 668, 670, 682, 682, 831, 832, 844, 845, 1052, 1053, 1059, 1059, 1269, 1269, 1286, 1316, 1488, 1499, 1509, 1545], "q = (0, 0, 1/2)": [42, 42, 47, 47, 68, 68, 80, 80, 85, 85, 108, 108, 121, 121, 129, 129, 163, 163, 174, 174, 178, 178, 204, 204, 215, 215, 234, 234, 240, 240, 259, 259, 299, 299, 303, 303, 660, 660, 662, 662, 667, 667, 681, 681, 832, 832, 844, 844, 1052, 1052, 1052, 1052, 1273, 1273, 1279, 1279, 1511, 1511, 1527, 1527], "q = (1/2, 1/2, 1/2)": [53, 59, 62, 63, 64, 72, 76, 84, 90, 98, 108, 109, 120, 123, 128, 133, 157, 158, 166, 171, 181, 192, 194, 201, 202, 221, 223, 229, 236, 246, 258, 258, 262, 281, 299, 302, 661, 662, 663, 664, 669, 669, 681, 683, 830, 833, 844, 845, 1052, 1052, 1058, 1060, 1269, 1272, 1291, 1302, 1494, 1501, 1513, 1540], "q = (1, 0, 1/2)": [58, 58, 64, 64, 79, 79, 90, 90, 103, 103, 105, 105, 121, 121, 129, 129, 141, 141, 171, 171, 185, 185, 199, 199, 210, 210, 229, 229, 235, 235, 255, 255, 267, 267, 275, 275, 661, 661, 663, 663, 673, 673, 687, 687, 831, 831, 845, 845, 1056, 1056, 1060, 1060, 1258, 1258, 1306, 1306, 1486, 1486, 1537, 1537]}, "dispersion_cm-1": {"(ζ, 0, 0)": {"ζ = 0": [0, 0, 0, 52, 55, 65, 68, 83, 84, 104, 108, 110, 112, 115, 118, 130, 145, 155, 168, 173, 173, 191, 198, 208, 215, 215, 223, 228, 228, 235, 255, 276, 299, 303, 303, 306, 658, 660, 661, 662, 665, 668, 680, 682, 830, 830, 843, 845, 1051, 1052, 1053, 1053, 1263, 1274, 1275, 1282, 1492, 1496, 1525, 1529], "ζ = 1/2*": [27, 48, 55, 71, 74, 77, 80, 90, 92, 96, 109, 110, 113, 121, 129, 135, 152, 159, 161, 169, 185, 186, 194, 199, 215, 222, 228, 228, 237, 239, 252, 269, 278, 285, 292, 293, 660, 660, 665, 666, 671, 672, 680, 680, 830, 832, 844, 845, 1053, 1055, 1057, 1058, 1269, 1273, 1288, 1308, 1484, 1498, 1515, 1543], "ζ = 1": [35, 49, 68, 68, 80, 81, 93, 97, 105, 105, 107, 107, 113, 120, 130, 135, 144, 145, 160, 170, 181, 183, 195, 208, 208, 224, 232, 233, 237, 247, 249, 256, 258, 267, 272, 273, 661, 662, 662, 663, 672, 673, 687, 687, 830, 834, 844, 845, 1055, 1057, 1060, 1060, 1254, 1259, 1290, 1321, 1478, 1504, 1504, 1557]}, "(0, ζ, 0)": {"ζ = 0": [0, 0, 0, 52, 55, 65, 68, 83, 84, 104, 108, 110, 112, 115, 118, 130, 145, 155, 168, 173, 173, 191, 198, 208, 215, 215, 223, 228, 228, 235, 255, 276, 299, 303, 303, 306, 658, 660, 661, 662, 665, 668, 680, 682, 830, 830, 843, 845, 1051, 1052, 1053, 1053, 1263, 1274, 1275, 1282, 1492, 1496, 1525, 1529], "ζ = 1/2*": [-24, -7, 45, 66, 74, 76, 86, 87, 90, 96, 97, 107, 115, 118, 131, 136, 139, 145, 165, 173, 178, 192, 203, 203, 213, 216, 219, 231, 235, 240, 256, 274, 277, 281, 287, 291, 657, 659, 662, 665, 670, 670, 683, 685, 830, 832, 844, 844, 1054, 1054, 1055, 1058, 1255, 1272, 1276, 1308, 1485, 1499, 1511, 1546], "ζ = 1": [35, 49, 68, 68, 80, 81, 93, 97, 105, 105, 107, 107, 113, 120, 130, 135, 144, 145, 160, 170, 181, 183, 195, 208, 208, 224, 232, 233, 237, 247, 249, 256, 258, 267, 272, 273, 661, 662, 662, 663, 672, 673, 687, 687, 830, 834, 844, 845, 1055, 1057, 1060, 1060, 1254, 1259, 1290, 1321, 1478, 1504, 1504, 1557]}, "(0, 0, ζ)": {"ζ = 0": [0, 0, 0, 52, 55, 65, 68, 83, 84, 104, 108, 110, 112, 115, 118, 130, 145, 155, 168, 173, 173, 191, 198, 208, 215, 215, 223, 228, 228, 235, 255, 276, 299, 303, 303, 306, 658, 660, 661, 662, 665, 668, 680, 682, 830, 830, 843, 845, 1051, 1052, 1053, 1053, 1263, 1274, 1275, 1282, 1492, 1496, 1525, 1529], "ζ = 1/4*": [23, 25, 41, 53, 58, 60, 75, 79, 83, 104, 108, 110, 115, 119, 127, 134, 144, 164, 170, 172, 175, 184, 203, 205, 213, 217, 224, 233, 236, 236, 253, 273, 300, 300, 303, 306, 659, 660, 661, 662, 666, 668, 680, 681, 831, 831, 844, 844, 1050, 1051, 1054, 1054, 1267, 1275, 1277, 1281, 1502, 1502, 1526, 1528], "ζ = 1/2": [42, 42, 47, 47, 68, 68, 80, 80, 85, 85, 108, 108, 121, 121, 129, 129, 163, 163, 174, 174, 178, 178, 204, 204, 215, 215, 234, 234, 240, 240, 259, 259, 299, 299, 303, 303, 660, 660, 662, 662, 667, 667, 681, 681, 832, 832, 844, 844, 1052, 1052, 1052, 1052, 1273, 1273, 1279, 1279, 1511, 1511, 1527, 1527]}}, "density_of_states": {"bin_width_cm-1": 100, "percent_of_modes": [15, 23, 21, 1, 0, 0, 13, 0, 7, 0, 7, 0, 5, 1, 2, 4]}, "mean_frequency_cm-1": 499, "mean_frequency_by_element_cm-1": {"Ag": 117, "Ba": 98, "C": 963, "O": 475}, "debye_temperature_of_the_mean_frequency_K": 957, "widest_gap_cm-1": 350, "branch_groups": [{"branches": 36, "range_cm-1": [0, 306], "kinetic_energy_percent": {"O": 60, "Ba": 17, "Ag": 17}}, {"branches": 8, "range_cm-1": [656, 688], "kinetic_energy_percent": {"O": 91}}, {"branches": 2, "range_cm-1": [830, 834], "kinetic_energy_percent": {"C": 79, "O": 21}}, {"branches": 2, "range_cm-1": [843, 846], "kinetic_energy_percent": {"C": 79, "O": 21}}, {"branches": 4, "range_cm-1": [1050, 1062], "kinetic_energy_percent": {"O": 97}}, {"branches": 4, "range_cm-1": [1252, 1321], "kinetic_energy_percent": {"C": 72, "O": 28}}, {"branches": 4, "range_cm-1": [1478, 1557], "kinetic_energy_percent": {"C": 70, "O": 30}}], "zero_point_energy_meV_per_atom": 92.8, "vibrational_free_energy_meV_per_atom": {"50 K": 92, "100 K": 90, "200 K": 77, "298 K": 58, "600 K": -34, "1000 K": -205}, "vibrational_entropy_J_per_K_mol_atoms": {"50 K": 2.8, "100 K": 7.7, "200 K": 16.0, "298 K": 22.1, "600 K": 35.2, "1000 K": 46.6}, "isochoric_heat_capacity_J_per_K_mol_atoms": {"50 K": 4.8, "100 K": 9.7, "200 K": 14.0, "298 K": 16.5, "600 K": 21.0, "1000 K": 23.2}, "isochoric_specific_heat_at_298_K_J_per_g_K": 0.453, "mean_on_site_force_constant_N_per_m": {"Ag": 123, "Ba": 104, "C": 817, "O": 358}, "rms_displacement_along_one_axis_at_298_K_Å": null, "rms_displacement_along_one_axis_at_0_K_Å": null, "rms_displacement_by_axis_at_298_K_Å": null}, "structure": {"cell": {"a": 8.801, "b": 9.306, "c": 6.507, "beta": 104}, "sites": [["Ag", "4e", 0, 0.1065, 0.25], ["Ba", "4e", 0, 0.6662, 0.25], ["C", "8f", 0.2224, 0.3682, 0.3239], ["O", "8f", 0.1383, 0.5775, -0.0655], ["O", "8f", 0.1383, 0.0863, 0.6731], ["O", "8f", 0.1776, 0.2566, 0.201]], "relaxed_in": "r²SCAN", "starting_structure": "a calculated one from the Alexandria database"}, "ground_state": {"method": "r²SCAN", "program": "dft", "energy_above_hull_meV_per_atom": 34, "magnetic_order": "antiferromagnetic"}, "notes_on_the_results": {"notes": ["No Born charges could be had, so the LO–TO splitting is left out near Γ, and the top of each band of modes may be too low. So may the highest frequency, and any gap between the bands may be too wide or not be real.", "No mode is imaginary at the wavevectors that were calculated. Between them the interpolation dips to 32i cm⁻¹ in a few modes, which is probably its own error. Calculated directly at q = (2/5, 0, 1/5), where it gave 30i, the lowest mode is 43 cm⁻¹. At its other dips, calculated directly, the lowest mode is 24 cm⁻¹ at q = (0, 2/5, 0) and 20 cm⁻¹ at q = (1/4, 0, 0). The interpolation dips at q = (1/8, 3/8, 1/4) too, where there is no direct result.", "The zone's boundary is listed only where a wave doubles the cell. The softest mode there has 68% of its kinetic energy on Ba, 16% on O and 15% on Ag. Ba moves furthest.", "The displacements are unsettled and may be far off, and the sums at 50 to 200 K are less sure than the rest, since they rest on the longest waves, which the interpolation makes too soft.", "The forces are those of its calculated antiferromagnetic order at 0 K.", "The dispersion's lines are in the reciprocal axes of the conventional cell, and run from Γ up to the wave that doubles the primitive cell. A point with * is interpolated, which is least sure for the lowest branches, and can make a real mode imaginary. Here the interpolation may well make the lowest modes too soft. Without the LO–TO splitting, its longitudinal modes may be too low at ζ = 0, and any interpolated point is less sure.", "The remaining notes are on the crystal's structure and ground state.", "The crystal's relaxation moved far from the starting structure.", "Without a U, the gap in r²SCAN of a compound with moments on an open d shell can be several times too narrow."]}, "run_times": {"this_property": ["r²SCAN single point, 188 runs (spin-polarised): from 51 s (40 atoms, 150 k-points) to 9.2 min (160 atoms, 30 k-points) on 16 vCPUs (AMD EPYC), summing to 10 h.", "r²SCAN single point, 3 runs (200 atoms, 30 k-points, spin-polarised): 2.6 to 4.8 min each on 32 vCPUs (AMD EPYC), summing to 12 min.", "PBEsol+U single point, 2 runs (40 atoms, 20 k-points, spin-polarised): 29 to 35 s each on 4 vCPUs (AMD EPYC).", "PBEsol+U single point, 2 runs: 17 s (20 atoms, 392 k-points) and 41 s (40 atoms, 192 k-points) on 16 vCPUs (AMD EPYC).", "PBEsol+U search for the lowest filling of the orbitals (40 atoms, 6 k-points, spin-polarised, light settings): 25 s on 4 vCPUs (AMD EPYC).", "PBEsol+U relaxation, 3 runs (40 atoms): from 28 s (80 k-points, 2 steps) to 72 s (40 k-points, spin-polarised, 14 steps) on 16 vCPUs (AMD EPYC), summing to 2.6 min.", "PBEsol+U single point with band energies, 3 runs (20 atoms, 392 k-points): from 15 s (bands at 26 k-points) to 23 s (bands at 266 k-points) on 16 vCPUs (AMD EPYC), summing to 54 s.", "phonopy, phonon spectrum and thermal properties from given force constants (20 atoms): 4 s on 4 vCPUs (Intel Xeon).", "phonopy, phonon density of states from given force constants (20 atoms): 2 s on 4 vCPUs (Intel Xeon).", "phonopy, phonon dispersion from given force constants (20 atoms): 2 s on 4 vCPUs (Intel Xeon).", "Together these used 168 vCPU-hours."]}}